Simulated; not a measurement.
{"formula": "Rb2KSbS4", "space_group": "I-42m", "property": "relaxed structure and formation energy", "method": {"name": "r²SCAN+rVV10", "program": "dft"}, "notes": ["A learned potential took the relaxation's first steps, and DFT finished it. No distortion of lower symmetry was looked for, except any that an order of spins or orbitals brings, so the crystal may be unstable against one.", "The values with spin–orbit coupling rest on a further run, with no atom moved. All the others leave it out.", "The hull is built from a list of measured and predicted phases of these elements, in the same method. Most of those were relaxed by a learned potential and then loosely by DFT, which in a few left the potential's cell as it was.", "The formation energy is relative to bcc Rb, bcc K, rhombohedral Sb and orthorhombic S₈.", "Our list of phases has no other structure of this formula, so none was compared.", "The gap in r²SCAN+rVV10 is typically 20 to 30% too narrow, by our tests."], "values": {"formation_energy_eV_per_atom": -1.067, "energy_above_hull_meV_per_atom": 17, "cohesive_energy_eV_per_atom": 3.28, "band_gap_eV": 2.63, "gap_is_direct": false, "least_direct_gap_eV": 2.74, "density_g_per_cm3": 3.15, "volume_Å3_per_atom": 30.32, "magnetic_order": "none", "formation_energy_with_spin_orbit_eV_per_atom": -1.065, "band_gap_with_spin_orbit_eV": 2.62, "least_direct_gap_with_spin_orbit_eV": 2.73, "dimensions_of_bonding": 3, "is_polar": false, "nearest_neighbours_Å": {"Sb–S": 2.36, "K–S": 3.12, "Rb–S": 3.26}, "neighbours": {"Rb": "8 S (4 at 3.26 and 4 at 3.84 Å) and 2 Rb at 3.84 Å [RbS₈ triangular dodecahedron]", "K": "8 S (4 at 3.12 and 4 at 3.95 Å), 2 Sb at 3.84 Å and 4 Rb at 3.97 Å [distorted KS₈ triangular dodecahedron]", "Sb": "4 S at 2.36 Å [SbS₄ tetrahedron]", "S": "1 Sb at 2.36 Å, 2 K at 3.12 and 3.95 Å and 4 Rb (2 at 3.26 and 2 at 3.84 Å)"}, "shortest_distances_of_other_pairs_Å": {"Rb–Sb": 3.97}, "lowest_mixture_of_other_formulas": [{"formula": "Rb3SbS4", "space_group": "Pnma", "share_of_atoms": 0.667, "formation_energy_eV_per_atom": -1.087, "structure_is_from": "the Materials Project"}, {"formula": "K3SbS4", "space_group": "Cmc2_1", "share_of_atoms": 0.333, "formation_energy_eV_per_atom": -1.079, "structure_is_from": "the Materials Project"}], "energy_above_that_mixture_meV_per_atom": 17}, "structure": {"cell": {"a": 7.947, "c": 7.68}, "sites": [["Rb", "4c", 0, 0.5, 0], ["K", "2a", 0, 0, 0], ["Sb", "2b", 0, 0, 0.5], ["S", "8i", 0.1703, 0.1703, 0.3203]], "relaxed_in": "r²SCAN+rVV10", "before_relaxation": {"source": "a calculated one from the Alexandria database", "space_group": "I-42m", "cell": {"a": 8.174, "c": 7.899}, "sites": [["Rb", "4c", 0, 0.5, 0], ["K", "2a", 0, 0, 0], ["Sb", "2b", 0, 0, 0.5], ["S", "8i", 0.1668, 0.1668, 0.3237]]}}, "notes_on_the_results": {"notes": ["No moments survive from a start with parallel spins.", "The band gap is indirect, from the zone-boundary point k = (1, 0, 0) to Γ. The least direct gap lies at the zone-boundary point k = (1, 0, 0). Here k is in the reciprocal axes of the conventional cell."], "on_the_method": {"known_error": "On compounds with a large volume per atom in our tests, it missed measured formation enthalpies by 0.06 eV per atom and volumes by 1.7% on average. Its competing phases and elements may have used any of our builds. Put on one zero, their energies agreed within 0.13 meV per atom in nine of ten, but about one magnetic run in fifty ended in another state."}}, "run_times": {"relaxation_and_ground_state": ["The learned potential PET-MAD, first guess at the structure, which DFT may not use (8 atoms): 15 s on 4 vCPUs (AMD EPYC).", "r²SCAN+rVV10 single point, 3 runs (8 atoms): from 7 s (3×3×3 k-mesh) to 12 s (192 k-points) on 4 vCPUs (Intel Xeon), summing to 30 s.", "r²SCAN+rVV10 relaxation (8 atoms, 32 k-points, 5 steps): 11 s on 4 vCPUs (Intel Xeon).", "r²SCAN+rVV10 single point with band energies, 2 runs (8 atoms, 32 k-points): 6 s (bands at 6 k-points) and 13 s (bands at 34 k-points) on 4 vCPUs (Intel Xeon).", "r²SCAN+rVV10+SOC single point with band energies (8 atoms, 3×3×3 k-mesh, bands at 9 k-points): 9 s on 16 vCPUs (Intel Xeon).", "Together these used 7.4 vCPU-minutes."]}}